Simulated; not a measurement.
{"formula": "GaVF6", "space_group": "R-3", "property": "Bader charges", "method": {"name": "r²SCAN+U (U = 1 eV on V), with Bader's analysis of the density", "program": "our DFT code", "known_error": "In our tests on over 100 crystals, our DFT code's and VASP's mean charges of an element differed by 0.01 e in the median, and by about 0.3 e at most, in perchlorates, where our DFT code's match a calculation with all the electrons."}, "notes": ["A Bader charge is not an oxidation state: in a salt it's usually smaller, and in an alloy it also counts how the atoms share the space.", "Our own script averages the atoms' charges, and gives any maximum of the density on a bond between two like atoms of a non-metal or metalloid to those atoms.", "The remaining notes are on the crystal's structure and ground state.", "In our tests on five chlorides and bromides, the gap in r²SCAN with a U was up to 1.5 eV too narrow. We have tested no fluoride, whose gap may be several eV too narrow.", "r²SCAN+U can choose the wrong magnetic order, or give one to a crystal that really has none."], "caution": "The crystal's structure or ground state is in some doubt; see the notes after the results.", "structure": {"cell": {"a": 5.007, "c": 13.29}, "sites": [["Ga", "3a", 0, 0, 0], ["V", "3b", 0, 0, 0.5], ["F", "18f", 0.005, 0.3834, 0.7486]], "relaxed_in": "r²SCAN+U (U = 1 eV on V)", "starting_structure": "a calculated one from the Alexandria database"}, "values": {"mean_charges_e": {"Ga": 2.24, "V": 2.17, "F": -0.74}, "mean_basin_volumes_Å3": {"Ga": 6.4, "V": 7.8, "F": 13.7}}, "ground_state": {"method": "r²SCAN+U", "program": "our DFT code", "energy_above_hull_meV_per_atom": 0, "magnetic_order": "ferromagnetic", "kind_of_order_is_decided_in_this_method": false}, "notes_on_the_results": {"notes": ["The remaining notes are on the crystal's structure and ground state.", "The magnetic order is undecided, since the lowest states are too close to rank with confidence."]}, "run_times": {"this_property": ["Our DFT code, r²SCAN+U single point with Bader charges (8 atoms, 8×8×8 k-mesh, spin-polarised): 32 s on 4 vCPUs (AMD EPYC)."]}}